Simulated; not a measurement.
{"material": "amorphous Zn₇₄Mg₁₅Ge₁₁ oxide", "nominal_atomic_percent": {"Ge": 5.21, "Mg": 7.11, "O": 52.61, "Zn": 35.07}, "how_its_cells_were_made": "The learned potential PET-MAD-S 1.6 cooled 6 melts of about 99 atoms (starting temperature 2400 to 2600 K) at 52 to 56 K/ps, with its pressure corrected to DFT's, to 45% of their starting temperature, and then to 300 K in a few ps. VASP, in r²SCAN+rVV10 without spin, then relaxed each glass's atoms and volume at 0 K. Springs kept the hot anions from pairing. So fast a quench leaves more disorder than a real glass has, and the composition may really crystallise or unmix.", "cell": "Number 1 of 6. One cell's values scatter about the glass's.", "atoms_in_the_cell": {"Ge": 5, "Mg": 7, "O": 52, "Zn": 35}, "structure": {"method": "A learned potential's quench, last relaxed in r²SCAN+rVV10 by our DFT code.", "cubic_cell_side_angstrom": 10.55, "positions_angstrom": {"Ge": [[4.23, 6.33, 4.19], [0.36, 9.34, 7.77], [8.07, 2.48, 8.53], [6.27, 2.88, 4.91], [10.25, 5.07, 5.5]], "Mg": [[10.29, 1.77, 6.32], [8.94, 2.38, 3.75], [1.24, 7.03, 3.57], [6.7, 6.24, 10.32], [9.39, 7.11, 1.89], [5.22, 8.1, 6.65], [6.37, 4.86, 7.55]], "O": [[3.88, 6.94, 5.76], [8.05, 7.1, 9.18], [7.86, 1.1, 2.43], [1.69, 8.24, 8.13], [0.9, 2.5, 7.75], [9.07, 2.37, 10.04], [8.76, 1.26, 7.49], [5.36, 7.43, 0.59], [0.04, 5.66, 7.13], [6.66, 6.6, 6.63], [8.04, 5.53, 1.11], [9.16, 6.26, 4.72], [4.76, 1.86, 0.98], [7.36, 10.11, 10.23], [2.98, 2.12, 5.79], [1.75, 1.86, 10.41], [2.14, 2.83, 2.72], [3.9, 0.51, 8.7], [7.2, 4.08, 3.99], [2.84, 6.36, 10.4], [9.48, 8.72, 6.99], [7.98, 9.27, 4.7], [0.51, 6.0, 2.06], [10.37, 8.5, 3.19], [9.71, 3.45, 5.37], [4.03, 9.7, 6.05], [3.98, 4.62, 4.13], [2.81, 9.53, 0.67], [5.38, 9.7, 2.61], [5.94, 6.64, 3.7], [10.37, 0.24, 1.48], [4.41, 7.82, 8.43], [5.53, 3.64, 6.29], [8.12, 4.15, 8.03], [10.49, 1.14, 4.41], [1.23, 5.21, 4.64], [3.25, 7.18, 2.94], [5.07, 4.51, 1.5], [2.77, 5.01, 7.48], [7.49, 1.68, 5.14], [1.16, 7.86, 5.36], [0.03, 4.9, 9.82], [7.87, 8.37, 1.97], [10.42, 10.13, 9.27], [6.54, 9.55, 7.33], [2.53, 10.42, 3.73], [9.96, 3.2, 2.21], [10.31, 7.9, 0.26], [6.43, 2.11, 9.04], [5.53, 4.96, 9.3], [5.09, 2.0, 3.87], [1.15, 0.02, 6.77]], "Zn": [[1.96, 6.7, 6.7], [1.73, 1.9, 4.34], [6.62, 8.47, 3.56], [1.14, 4.3, 8.32], [9.69, 8.19, 5.08], [8.55, 0.88, 0.65], [8.7, 9.9, 2.89], [9.27, 5.71, 8.61], [7.3, 5.85, 5.0], [3.36, 0.87, 0.06], [4.01, 3.21, 2.53], [0.86, 9.48, 0.42], [6.71, 5.03, 2.38], [5.95, 1.01, 2.29], [2.55, 1.46, 7.58], [3.52, 9.24, 2.5], [6.34, 9.01, 0.94], [2.22, 9.39, 5.41], [3.89, 5.9, 8.78], [7.73, 8.0, 7.52], [4.14, 0.7, 4.97], [4.03, 6.12, 1.34], [0.97, 6.36, 0.18], [6.0, 0.21, 8.74], [3.75, 8.17, 10.22], [3.32, 9.38, 7.94], [7.65, 0.05, 6.14], [8.79, 8.76, 10.03], [0.79, 2.0, 1.48], [3.51, 4.01, 5.96], [9.39, 4.17, 0.66], [5.39, 3.3, 10.35], [0.23, 1.54, 9.3], [0.9, 4.34, 2.88], [0.61, 10.25, 3.27]]}}, "density": {"method": "The volume that VASP's r²SCAN+rVV10 gave after the learned potential's quench.", "known_error": "It was 4% from the measured density (root mean square) in 45 oxide glasses and dense films.", "g_per_cm3": 5.17}, "thermal_conductivity": {"method": "Calculated by the harmonic theory of Allen and Feldman, in r²SCAN+rVV10 without spin, by our plane-wave PAW DFT code. That relaxed the cell's atoms again at its volume, to 0.003 eV/Å, and found its force constants by perturbation theory, at 500 eV and Γ. They were interpolated to 4×4×4 wavevectors, with the long-ranged forces of the Born charges. A mode's diffusivity sums its couplings to the others by the heat flux, and we gave that sum's delta function a Gaussian's standard deviation of 1.1 meV, which is four spacings of the lower half of the modes. The modes have Bose–Einstein statistics, and the structure is frozen at every temperature. Anharmonicity, the long free paths of sound waves, any electrons' heat and a film's interfaces are left out.", "known_error": "It usually reads low, and it failed its check on films. For about 55 bulk oxide glasses at room temperature, it gave a median 0.8 of the measured value, and 0.65 to 1.1 for eight in ten. About a quarter of those were measured as diffusivities, which we multiplied by our own heat capacities. For 19 oxide and nitride films the median was 0.8 too, but that range was 0.5 to 1.6, and it predicted the changes between one laboratory's films no better than assuming none. In–Zn and In–Ga–Zn oxides read 0.45 to 0.75, and no oxide of Hf or Zr could be checked. Other temperatures are nearly unchecked, and the cold values can be much lower still, as Si₃N₄'s was at 100 K.", "at_300_k_w_per_m_k": 0.765, "along_x_y_and_z_at_300_k_w_per_m_k": [0.74, 0.794, 0.762], "by_temperature_w_per_m_k": {"100 K": 0.453, "150 K": 0.584, "200 K": 0.67, "250 K": 0.727, "300 K": 0.765, "400 K": 0.811, "500 K": 0.835, "600 K": 0.849}}, "dielectric_response": {"method": "Perturbation theory in r²SCAN+rVV10 by our DFT code, on a shifted 2×2×2 mesh, with the ions' part from the harmonic modes at Γ. One soft mode can dominate that part in a cell.", "known_error": "These weren't themselves checked against measurements. In 356 oxide cells both constants were a median 2% above those of a method in VASP, whose static constant erred by about 25% against measured oxides. That one was 1.6 to 1.8 times too high for five of nine films with much La or Zr, and only 0.4 to 0.6 of the four highest measured constants, those of Nb₂O₅, SrTa₂O₆, LaLuO₃ and a bismuth borate.", "electronic_dielectric_constant": 3.88, "static_dielectric_constant": 10.7, "mean_born_charges_e": {"Ge": 3.18, "Mg": 2.08, "O": -1.98, "Zn": 2.07}}, "run_times": ["r²SCAN+rVV10 relaxation, perturbation theory with a field and Allen–Feldman sums in our DFT code (99 atoms): 611 s on 16 vCPUs (AMD EPYC)."]}